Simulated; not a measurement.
{"formula": "Cs2RbHgCl5", "space_group": "Cmc2_1", "property": "Bader charges", "method": {"name": "r²SCAN+rVV10, with Bader's analysis of the density", "program": "our DFT code", "known_error": "In our tests on over 100 crystals, our DFT code's and VASP's mean charges of an element differed by 0.01 e in the median, and by about 0.3 e at most, in perchlorates, where our DFT code's match a calculation with all the electrons."}, "notes": ["Sites are numbered by element in the order of the structure's list, and are given only where an element's atoms differ by 0.05 e or more.", "A Bader charge is not an oxidation state: in a salt it's usually smaller, and in an alloy it also counts how the atoms share the space.", "Our own script averages the atoms' charges, and gives any maximum of the density on a bond between two like atoms of a non-metal or metalloid to those atoms.", "The values leave out spin–orbit coupling.", "The remaining notes are on the crystal's structure and ground state.", "The gap of a halide in r²SCAN+rVV10 is typically 25 to 35% too narrow, by our tests."], "caution": "The crystal's structure or ground state is in some doubt; see the notes after the results.", "values": {"mean_charges_e": {"Cs": 0.86, "Rb": 0.86, "Hg": 0.91, "Cl": -0.7}, "charges_of_unlike_sites_e": {"Cl1": -0.6, "Cl2": -0.85, "Cl3": -0.68, "Cl4": -0.69, "Cl5": -0.66}, "mean_basin_volumes_Å3": {"Cs": 37.7, "Rb": 28.9, "Hg": 22.1, "Cl": 34.6}}, "structure": {"cell": {"a": 4.939, "b": 18.653, "c": 13.088}, "sites": [["Cs", "4a", 0, 0.0964, 0], ["Cs", "4a", 0, 0.1494, 0.3792], ["Rb", "4a", 0, 0.209, 0.6778], ["Hg", "4a", 0, 0.4831, 0.2677], ["Cl", "4a", 0, 0.0332, 0.696], ["Cl", "4a", 0, 0.2737, 0.0228], ["Cl", "4a", 0, 0.3478, 0.3206], ["Cl", "4a", 0, 0.3862, 0.6929], ["Cl", "4a", 0, 0.4716, 0.9526]], "relaxed_in": "r²SCAN+rVV10", "starting_structure": "a calculated one from the Alexandria database"}, "ground_state": {"method": "r²SCAN+rVV10", "program": "our DFT code", "energy_above_hull_meV_per_atom": 43, "magnetic_order": "none"}, "notes_on_the_results": {"notes": ["The remaining notes are on the crystal's structure and ground state.", "The crystal's relaxation moved far from the starting structure."]}, "run_times": {"this_property": ["Our DFT code, r²SCAN+rVV10 single point with Bader charges (18 atoms, 80 k-points): 15 s on 16 vCPUs (AMD EPYC)."]}}